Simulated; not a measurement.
{"formula": "Cd2SeS", "space_group": "I-42d", "property": "phonon spectrum", "method": {"name": "harmonic phonons by finite displacements in r²SCAN+rVV10", "program": "The DFT code for the forces and phonopy 4.13 for the interpolation, with our own scripts for the force constants and sums", "known_error": "In our tests of r²SCAN on insulators without moments, the highest optical frequency at Γ, without any longitudinal shift, was typically 1.3% from the measured one (91 crystals) and the entropy at 298 K 1.2% (62), with nine in ten within about 6 and 4%, but one soft polar mode was 30% too low."}, "notes": ["The force constants are from frozen waves at 4 distinct wavevectors, on a superlattice that is at least 11 Å across.", "The LO–TO splitting is from Born charges and ε∞ found by perturbation theory with r²SCAN.", "The optical frequencies at Γ are without the shift of the longitudinal modes.", "The sums over the modes are given whether or not the crystal survives to each temperature, and leave out anharmonicity and thermal expansion.", "An instability between the calculated wavevectors could be missed, as could a weak one to a uniform strain.", "The Debye temperature is that of a Debye spectrum with the same mean frequency, and can lie far from the usual one, which rests on the sound waves.", "The dispersion's lines are in the reciprocal axes of the conventional cell, and run from Γ up to the wave that doubles the primitive cell. A point with * is interpolated, which is least sure for the lowest branches, and can make a real mode imaginary. At ζ = 0 the longitudinal modes have their shift for that direction.", "Wavevectors q are in the reciprocal axes of the conventional cell.", "The remaining notes are on the crystal's structure and ground state.", "The gap in r²SCAN+rVV10 is typically 20 to 30% too narrow, by our tests."], "values": {"has_imaginary_modes": false, "highest_frequency_cm-1": 290, "optical_frequencies_at_gamma_cm-1": [43, 43, 57, 57, 65, 66, 133, 133, 146, 173, 173, 173, 184, 187, 187, 257, 257, 261, 278, 278, 282], "highest_longitudinal_frequency_at_gamma_cm-1": 290, "frequencies_at_zone_boundary_cm-1": {"q = (1/2, 1/2, 0)": [34, 34, 34, 34, 40, 40, 62, 62, 116, 116, 130, 130, 176, 176, 184, 184, 186, 186, 259, 259, 271, 271, 280, 280], "q = (1/2, 0, 1/2)": [38, 40, 47, 49, 51, 51, 64, 68, 100, 104, 125, 131, 175, 179, 182, 185, 188, 196, 259, 263, 271, 276, 285, 288], "q = (0, 0, 1)": [38, 38, 41, 41, 44, 44, 48, 48, 96, 96, 145, 145, 181, 181, 181, 181, 192, 192, 265, 265, 268, 268, 285, 285]}, "dispersion_cm-1": {"(ζ, 0, 0)": {"ζ = 0": [0, 0, 0, 43, 43, 57, 57, 65, 66, 133, 133, 146, 173, 173, 184, 184, 187, 198, 257, 261, 274, 278, 282, 290], "ζ = 1/4*": [23, 29, 46, 47, 48, 54, 57, 63, 65, 128, 129, 141, 174, 176, 181, 187, 188, 197, 259, 260, 273, 279, 281, 290], "ζ = 1/2*": [38, 39, 43, 46, 51, 60, 62, 67, 94, 115, 116, 135, 177, 179, 180, 187, 189, 196, 261, 263, 270, 279, 281, 289], "ζ = 3/4*": [37, 42, 44, 48, 49, 51, 53, 57, 101, 101, 129, 141, 180, 180, 181, 184, 190, 193, 264, 265, 267, 272, 283, 287], "ζ = 1": [38, 38, 41, 41, 44, 44, 48, 48, 96, 96, 145, 145, 181, 181, 181, 181, 192, 192, 265, 265, 268, 268, 285, 285]}, "(ζ, ζ, 0)": {"ζ = 0": [0, 0, 0, 43, 43, 57, 57, 65, 66, 133, 133, 146, 173, 173, 184, 184, 187, 198, 257, 261, 274, 278, 282, 290], "ζ = 1/8*": [15, 23, 36, 44, 48, 55, 56, 63, 65, 131, 132, 144, 174, 174, 183, 185, 187, 197, 258, 261, 275, 278, 282, 289], "ζ = 1/4*": [26, 40, 43, 45, 50, 56, 59, 60, 71, 128, 129, 138, 176, 176, 183, 185, 187, 193, 259, 260, 276, 276, 282, 285], "ζ = 3/8*": [33, 36, 38, 44, 44, 46, 58, 62, 96, 128, 129, 131, 176, 177, 183, 185, 186, 188, 259, 260, 273, 274, 280, 282], "ζ = 1/2": [34, 34, 34, 34, 40, 40, 62, 62, 116, 116, 130, 130, 176, 176, 184, 184, 186, 186, 259, 259, 271, 271, 280, 280]}, "(0, 0, ζ)": {"ζ = 0": [0, 0, 0, 43, 43, 57, 57, 65, 66, 133, 133, 146, 173, 173, 184, 187, 187, 195, 257, 257, 278, 278, 282, 290], "ζ = 1/4*": [11, 11, 26, 44, 44, 56, 56, 62, 63, 133, 136, 143, 174, 174, 186, 187, 187, 194, 257, 257, 277, 277, 282, 290], "ζ = 1/2*": [22, 22, 45, 45, 49, 53, 53, 55, 58, 129, 139, 141, 175, 175, 186, 186, 188, 194, 259, 259, 275, 275, 282, 288], "ζ = 3/4*": [32, 32, 43, 43, 45, 50, 50, 50, 75, 115, 142, 145, 178, 178, 184, 184, 191, 193, 262, 262, 271, 271, 284, 287], "ζ = 1": [38, 38, 41, 41, 44, 44, 48, 48, 96, 96, 145, 145, 181, 181, 181, 181, 192, 192, 265, 265, 268, 268, 285, 285]}}, "density_of_states": {"bin_width_cm-1": 20, "percent_of_modes": [0, 8, 21, 5, 2, 4, 10, 1, 8, 17, 0, 0, 4, 13, 8]}, "mean_frequency_cm-1": 149, "mean_frequency_by_element_cm-1": {"Cd": 99, "Se": 150, "S": 249}, "debye_temperature_of_the_mean_frequency_K": 287, "widest_gap_cm-1": 59, "branch_groups": [{"branches": 12, "range_cm-1": [0, 146], "kinetic_energy_percent": {"Cd": 81, "Se": 14}}, {"branches": 6, "range_cm-1": [173, 198], "kinetic_energy_percent": {"Se": 72, "Cd": 28}}, {"branches": 6, "range_cm-1": [257, 290], "kinetic_energy_percent": {"S": 88, "Cd": 11}}], "zero_point_energy_meV_per_atom": 27.8, "vibrational_free_energy_meV_per_atom": {"50 K": 26, "100 K": 20, "200 K": -5, "298 K": -41, "600 K": -195, "1000 K": -458}, "vibrational_entropy_J_per_K_mol_atoms": {"50 K": 7.6, "100 K": 16.9, "200 K": 30.6, "298 K": 39.7, "600 K": 56.6, "1000 K": 69.3}, "isochoric_heat_capacity_J_per_K_mol_atoms": {"50 K": 9.9, "100 K": 16.8, "200 K": 22.1, "298 K": 23.6, "600 K": 24.6, "1000 K": 24.8}, "isochoric_specific_heat_at_298_K_J_per_g_K": 0.281, "mean_on_site_force_constant_N_per_m": {"Cd": 93, "Se": 121, "S": 126}, "rms_displacement_along_one_axis_at_298_K_Å": {"Cd": 0.142, "Se": 0.126, "S": 0.124}, "rms_displacement_along_one_axis_at_0_K_Å": {"Cd": 0.048, "Se": 0.046, "S": 0.054}, "rms_displacement_by_axis_at_298_K_Å": {"Cd": {"c": 0.141, "perpendicular to c": 0.143}, "Se": {"c": 0.126, "perpendicular to c": 0.126}, "S": {"c": 0.121, "perpendicular to c": 0.125}}}, "structure": {"cell": {"a": 5.976, "c": 11.94}, "sites": [["Cd", "8d", 0.2646, 0.25, 0.125], ["Se", "4a", 0, 0, 0], ["S", "4b", 0, 0, 0.5]], "relaxed_in": "r²SCAN+rVV10", "starting_structure": "a calculated one from the Alexandria database"}, "ground_state": {"method": "r²SCAN+rVV10", "program": "dft", "energy_above_hull_meV_per_atom": 4, "magnetic_order": "none"}, "notes_on_the_results": {"notes": ["The zone's boundary is listed only where a wave doubles the cell. The softest mode there has 70% of its kinetic energy on Cd and 25% on Se."]}, "run_times": {"this_property": ["r²SCAN+rVV10 single point (8 atoms, 128 k-points): 18 s on 4 vCPUs (AMD EPYC).", "r²SCAN+rVV10 single point, 30 runs: from 11 s (8 atoms, 128 k-points) to 39 s (16 atoms, 64 k-points) on 16 vCPUs (AMD EPYC), summing to 9.7 min.", "r²SCAN DFPT permittivity and Born charges with their ground state (8 atoms, 147 k-points, 8×8×8 k-mesh for the density and further k-points of its own for the field's response): 1.9 min on 16 vCPUs (AMD EPYC).", "phonopy, phonon spectrum and thermal properties from given force constants (8 atoms): 2 s on 4 vCPUs (Intel Xeon).", "phonopy, phonon density of states from given force constants (8 atoms): 2 s on 4 vCPUs (Intel Xeon).", "phonopy, phonon dispersion from given force constants (8 atoms): 1 s on 4 vCPUs (Intel Xeon).", "Together these used 3.1 vCPU-hours."]}}